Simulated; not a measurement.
{"formula": "Pd25Ge9", "space_group": "P-3", "property": "surface energy and work function", "of": {"face": "(0 0 0 1)", "terminations": ["3 Pd, with Ge at 0.66 Å beneath it as cut", "3 Pd, with 2 Pd at 0.65 Å beneath it as cut"]}, "method": {"name": "r²SCAN on a slab", "program": "dft", "known_error": "In our r²SCAN tests, work functions were 0.2 eV too low on average and up to 0.7 (37 faces of 16 crystals), and five elements' mean surface energies within 21% of measurement; compounds' are untested."}, "notes": ["The surface stress is rough: in our test on one face of a metal, it went from 0.8 to 1.9 N/m with the mesh and the thickness.", "The cut breaks 37.8 Pd–Pd (2.80 to 2.93 Å) and 16.8 Pd–Ge (2.53 to 2.79 Å) bonds per nm², for the two new faces together.", "The slab's two sides differ, so its energy and stress are their means, and any pair of numbers is in the order of the terminations.", "The slab is bare and stoichiometric. A learned potential (PET-OMat) chose its cut and starting positions, from which r²SCAN relaxed it, with its middle held. A reconstruction may have been missed, and no other thickness was tried."], "structure": {"cell": {"a": 7.418, "c": 10.612}, "sites": [["Pd", "1a", 0, 0, 0], ["Pd", "2c", 0, 0, 0.2511], ["Pd", "2d", "1/3", "2/3", 0.1061], ["Pd", "2d", "1/3", "2/3", 0.7445], ["Pd", "6g", 0.072, 0.3434, 0.5812], ["Pd", "6g", 0.0704, 0.6924, 0.9307], ["Pd", "6g", 0.0932, 0.4195, 0.3147], ["Ge", "1b", 0, 0, 0.5], ["Ge", "2d", "1/3", "2/3", 0.4812], ["Ge", "6g", 0.0081, 0.665, 0.1777]], "relaxed_in": "r²SCAN", "starting_structure": "a calculated one from the Materials Project", "slab": {"atoms": 34, "thickness_A": 10.6, "surface_cell": {"a": 7.42, "b": 7.42, "gamma": 120.0}}}, "values": {"mean_surface_energy_J_per_m2": 1.47, "work_function_eV": [4.49, 4.51], "mean_tensile_surface_stress_averaged_over_directions_N_per_m": 2.8, "outer_atoms_move_out_from_slab_middle_A": [{"Pd": -0.15}, {"Pd": -0.1}]}, "ground_state": {"method": "r²SCAN", "program": "dft", "energy_above_hull_meV_per_atom": 15, "magnetic_order": "none"}, "notes_on_the_results": {"notes": ["Another cut of this face gives 1.45 J/m²."]}, "run_times": {"this_property": ["The learned potential PET-OMat, first guess at the structure, which DFT may not use (34 atoms): 11 s on 4 vCPUs (Intel Xeon).", "The learned potential PET-OMat, screening and relaxations of candidate slabs, 3 runs (at most 112 atoms): from 59 s (1 face) to 7.6 min (9 faces) on 16 vCPUs, summing to 11 min.", "r²SCAN relaxation in a fixed cell, 7 runs (cell with vacuum): from 34 s (34 atoms, 25 k-points, 5 steps) to 6.9 min (68 atoms, 20 k-points, 5 steps) on 16 vCPUs, summing to 22 min.", "r²SCAN single point, 11 runs: from 44 s (34 atoms, 64 k-points, cell with vacuum) to 9.0 min (68 atoms, 280 k-points) on 16 vCPUs, summing to 43 min.", "Together these used 20 vCPU-hours.", "These runs were for 7 cuts of its faces together."]}}